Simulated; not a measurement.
{"formula": "Cs2BeP2Se6", "space_group": "C2/c", "property": "electric field gradients and quadrupole couplings", "method": {"name": "r²SCAN+rVV10", "program": "dft", "known_error": "In our tests on 74 crystals, 83 quadrupole couplings of various elements lay typically 10% from the measured ones, and within 25% four times in five, though small ones can be far off."}, "notes": ["The gradients are for atoms at rest. Vzz is the tensor's principal value of largest size. A coupling is the size of eQVzz/h, for the isotope's tabulated quadrupole moment Q (Stone, IAEA, INDC(NDS)-0833, 2021). A site's number counts its element's sites in the structure's order.", "The remaining notes are on the crystal's structure and ground state.", "The gap in r²SCAN+rVV10 is typically 20 to 30% too narrow, by our tests."], "caution": "Some of these results are doubtful; see the notes after them.", "values": {"sites": {"Cs": {"Vzz_1e21_V_per_m2": 3.94, "asymmetry": 0.47, "isotope": "133Cs", "quadrupole_coupling_size_MHz": 0.326, "highest_NQR_line_MHz": 0.068}, "Be": {"Vzz_1e21_V_per_m2": 0.128, "asymmetry": 0.24, "Vzz_axis": "at 69° to its shortest bond (to Se)", "isotope": "9Be", "quadrupole_coupling_size_MHz": 0.164, "highest_NQR_line_MHz": 0.083}, "P": {"Vzz_1e21_V_per_m2": 1.33, "asymmetry": 0.94}, "Se1": {"Vzz_1e21_V_per_m2": 43.4, "asymmetry": 0.52}, "Se2": {"Vzz_1e21_V_per_m2": 46.7, "asymmetry": 0.46}, "Se3": {"Vzz_1e21_V_per_m2": 48.5, "asymmetry": 0.22}}}, "structure": {"cell": {"a": 9.075, "b": 12.127, "c": 12.22, "beta": 108.92}, "sites": [["Cs", "8f", 0.0485, 0.1518, 0.0982], ["Be", "4e", 0, 0.5394, 0.25], ["P", "8f", 0.1246, 0.4728, 0.5348], ["Se", "8f", 0.1007, 0.3401, 0.6526], ["Se", "8f", 0.1686, 0.4178, 0.375], ["Se", "8f", 0.216, 0.0976, 0.8718]], "relaxed_in": "r²SCAN+rVV10", "starting_structure": "a guess, made by putting other elements into another crystal's structure, and relaxing or resizing it with learned potentials"}, "ground_state": {"method": "r²SCAN+rVV10", "program": "dft", "energy_above_hull_meV_per_atom": 0, "magnetic_order": "none"}, "notes_on_the_results": {"notes": ["Where the asymmetry is near 1, Vzz's sign and axis say little.", "The remaining notes are on the crystal's structure and ground state.", "The crystal's relaxation began in space group P-1 with 22 atoms in the primitive cell, and ended within 0.03 Å of the higher symmetry of space group C2/c."]}, "run_times": {"this_property": ["r²SCAN+rVV10 single point with electric field gradients (22 atoms, 75 k-points): 37 s on 16 vCPUs (Intel Xeon)."]}}